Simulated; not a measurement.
{"material": "Fe(110) on Ca-ended CaSnO₃(010) (orthorhombic perovskite structure)", "family": "metal films on oxides and halides", "design": {"metal": "Fe(110)", "substrate": "CaSnO3(010):Ca"}, "interface": "Fe(110) on Ca-ended CaSnO₃(010) (orthorhombic perovskite structure)", "metal_structure": "bcc", "model": "A clean film on a clean face, at 0 K. It is strained to a common cell with at least six of its atoms to a layer, and never to a smaller one or a multiple of that, even where the two lattices match, so it usually meets the face at many different sites. The work of adhesion is the work to part them, or twice the metal's surface energy if that is less. The contact angle follows from it by the Young–Dupré equation.", "method": "r²SCAN+rVV10 with PAW at 450 eV, in the DFT code. The learned potential PET-MAD searched for the face's reconstruction and the film's placing, and DFT relaxed the lowest that it found, with the ceramic's lower half held and the film's outer layers rigid. There is no dipole correction. Each material's crystal and surface energy, and an insulator's band edges, were calculated once beforehand, and aren't among this design's timed runs.", "check_against_measurements": {"summary": "The work of adhesion was compared with published wetting, mostly read at second hand (Harding 1970, Ogino 1973, Li 1992, Gladkikh 2015, and others). Nearly all is of liquid drops, whose works were divided by 0.78, the median ratio of the liquids' measured tensions to the calculated surface energies. On 46 pairs, changes were 0.73 J/m² off, against 0.84 for predicting none, but changes of substrate alone were no better than predicting none, and Fe, Co and Ni on silica came out about 1 J/m² too low. So the least change is supported only for a change of metal. A single contact angle, fitted to all pairs, does better, at 0.60. Pairs that reacted in the laboratory were left out, though some are allowed here, such as Ti on MgO. The angle was not scored, and the height and the barrier are unchecked. Three pairs that were found later, on Y₂O₃ and BaTiO₃, were missed by 0.4 to 0.6 J/m², and leave those figures nearly as they are. Only 16 of the listed crystals were compared, so the rest are unchecked, as are films of Sb, Bi and compounds.", "properties": {"work of adhesion": {"bar": "missed, with an error in a change of 0.73 J/m² where at most 0.45 was allowed, and 73% of signs right where 80% were needed", "least_change_taken_as_resolved": "0.8 J/m²"}}, "failed": {"a work of adhesion's change between two substrates": "an error in a change of 0.68 J/m², against a bar of 0.45 and 0.60 for predicting no change"}}, "known_limit": "The work to part is the strained film's, while the metal's surface energy is the unstrained one. The contact angle, the cap on the work of adhesion and any interface energy therefore mix the two, and may be biased where the strain changes the film's area by over 5%, as it does in this cell. The size of that bias wasn't calculated.", "warnings": ["This face's ending names its highest atoms, or an ionic crystal's highest cation, which needn't make up its whole outer plane.", "A barrier below about 1 eV may be no barrier at all, since r²SCAN's Fermi level stops near its own conduction edge, which lies up to 0.8 eV below HSE06's.", "PET-MAD has no spin and distorts iron films, so this placing is little better than random. A defect left in the film can lower the work by about 0.25 J/m².", "The pair was screened for reactions by a potential with no spin, which can miss this metal's."], "work_of_adhesion_J_per_m2": 1.42, "work_to_part_J_per_m2": 1.42, "work_to_part_before_sides_relax_J_per_m2": 2.06, "work_to_part_by_PET_MAD_J_per_m2": 1.66, "given_back_as_sides_relax_J_per_m2": {"film": 0.48, "ceramic": 0.16}, "contact_angle_degrees": 120, "metal_surface_energy_J_per_m2": 2.84, "ceramic_surface_energy_mean_of_both_faces_J_per_m2": 1.57, "first_layer_above_highest_ceramic_atom_angstrom": 2.43, "first_layer_to_nearest_ceramic_atom": {"Fe–Ca": {"least_angstrom": 2.94, "mean_angstrom": 3.13, "film_atoms": 12, "film_atoms_near_the_least": 9, "near_means_within_angstrom": 0.35}, "Fe–O": {"least_angstrom": 1.89, "mean_angstrom": 2.94, "film_atoms": 12, "film_atoms_near_the_least": 4, "near_means_within_angstrom": 0.35}, "Fe–Sn": {"least_angstrom": 3.72, "mean_angstrom": 4.72, "film_atoms": 12, "film_atoms_near_the_least": 3, "near_means_within_angstrom": 0.35}}, "in_the_top_angstrom_of_a_cell_of_the_bare_face": "2 O and 2 Ca", "area_angstrom2": 62.3, "film_principal_strains": [-0.0371, -0.0636], "angle_as_laid_between_film_shortest_in_plane_bond_and_face_shortest_repeat_degrees": 54.0, "k_mesh": [5, 2, 1], "electron_barrier_with_HSE06_edges_eV": 0.36, "ceramic_HSE06_gap_on_its_mesh_eV": 4.28, "barrier_range_over_the_middle_atoms_eV": 0.5, "barrier_definition": "The bulk's HSE06 conduction edge, lined up on the electrostatic potential at the slab's middle atoms, less the slab's r²SCAN+rVV10 Fermi level. The range is the span of those atoms' line-ups. That span is between single sites of a thin, relaxed slab, and isn't the mean's error. In 173 test designs the innermost atoms alone moved the mean by at most about 0.25 eV.", "bulk_HSE06_and_r2SCAN_edges_seconds_on_16_CPUs": 194, "crystals": ["CaSnO₃ is indexed in Pnma, with a = 5.670 Å, b = 7.870 Å, c = 5.498 Å, as DFT relaxed it. It started from the Crystallography Open Database's entry 9015404, which PET-MAD relaxed first."], "structure_relaxed_by_PET_MAD": {"cell_angstrom": [[5.498, 0.0, 0.0], [0.0, 11.341, 0.0], [0.0, 0.0, 33.456]], "elements": ["Ca", "Ca", "Ca", "Ca", "O", "O", "O", "O", "O", "O", "O", "O", "Sn", "Sn", "Sn", "Sn", "O", "O", "O", "O", "Ca", "Ca", "Ca", "Ca", "O", "O", "O", "O", "O", "O", "O", "O", "Sn", "Sn", "Sn", "Sn", "O", "O", "O", "O", "Ca", "Ca", "Ca", "Ca", "O", "O", "O", "O", "O", "O", "O", "O", "Sn", "Sn", "Sn", "Sn", "O", "O", "O", "O", "Ca", "Ca", "Ca", "Ca", "O", "O", "O", "O", "O", "O", "O", "O", "Sn", "Sn", "Sn", "Sn", "O", "O", "O", "O", "Fe", "Fe", "Fe", "Fe", "Fe", "Fe", "Fe", "Fe", "Fe", "Fe", "Fe", "Fe", "Fe", "Fe", "Fe", "Fe", "Fe", "Fe", "Fe", "Fe", "Fe", "Fe", "Fe", "Fe", "Fe", "Fe", "Fe", "Fe", "Fe", "Fe", "Fe", "Fe", "Fe", "Fe", "Fe", "Fe", "Fe", "Fe", "Fe", "Fe", "Fe", "Fe", "Fe", "Fe", "Fe", "Fe", "Fe", "Fe"], "positions_angstrom": [[2.743, 11.04, 19.61], [2.78, 5.442, 19.581], [5.522, 8.298, 19.582], [5.449, 2.466, 19.586], [3.295, 8.736, 19.817], [3.244, 3.094, 19.672], [4.983, 6.044, 19.79], [5.004, 0.049, 19.789], [1.657, 6.867, 18.201], [1.613, 1.193, 18.222], [1.157, 9.702, 18.188], [1.051, 4.015, 18.222], [2.763, 8.519, 17.75], [2.691, 2.867, 17.705], [0.014, 11.336, 17.74], [0.009, 5.705, 17.761], [3.824, 10.238, 17.369], [3.785, 4.605, 17.387], [4.461, 7.433, 17.377], [4.407, 1.729, 17.414], [2.81, 5.976, 15.709], [2.817, 0.278, 15.714], [5.446, 8.796, 15.7], [5.402, 3.137, 15.735], [2.21, 8.297, 15.778], [2.167, 2.615, 15.765], [0.554, 11.133, 15.775], [0.549, 5.46, 15.789], [4.402, 7.338, 14.234], [4.39, 1.667, 14.252], [3.85, 10.174, 14.234], [3.846, 4.497, 14.248], [-0.007, -0.008, 13.766], [-0.006, 5.656, 13.77], [2.757, 8.493, 13.765], [2.75, 2.821, 13.76], [1.069, 9.613, 13.404], [1.066, 3.943, 13.399], [1.683, 6.774, 13.407], [1.678, 1.107, 13.394], [2.671, 11.034, 11.799], [2.671, 5.364, 11.799], [0.078, 8.199, 11.799], [0.078, 2.528, 11.799], [3.321, 8.724, 11.799], [3.321, 3.053, 11.799], [4.925, 5.888, 11.799], [4.925, 0.218, 11.799], [1.653, 6.813, 10.271], [1.653, 1.143, 10.271], [1.094, 9.648, 10.271], [1.094, 3.978, 10.271], [2.748, 8.496, 9.84], [2.748, 2.826, 9.84], [5.497, 11.331, 9.84], [5.497, 5.661, 9.84], [3.848, 10.178, 9.361], [3.848, 4.507, 9.361], [4.397, 7.342, 9.36], [4.397, 1.672, 9.36], [2.863, 5.959, 7.794], [2.863, 0.289, 7.794], [5.381, 8.794, 7.794], [5.381, 3.124, 7.794], [2.163, 8.29, 7.878], [2.163, 2.62, 7.878], [0.584, 11.125, 7.878], [0.584, 5.455, 7.878], [4.324, 7.276, 6.255], [4.324, 1.606, 6.255], [3.92, 10.112, 6.255], [3.92, 4.441, 6.255], [0.097, 0.029, 5.933], [0.097, 5.699, 5.933], [2.649, 8.534, 5.933], [2.649, 2.864, 5.933], [1.015, 9.614, 5.5], [1.015, 3.944, 5.5], [1.73, 6.779, 5.5], [1.73, 1.109, 5.5], [3.487, 12.348, 22.356], [4.936, 14.224, 22.391], [3.169, 8.554, 21.716], [5.212, 11.096, 21.684], [6.709, 12.639, 22.111], [2.742, 14.227, 21.371], [3.527, 4.787, 22.372], [5.238, 5.945, 21.666], [5.977, 8.581, 22.374], [2.016, 10.385, 22.402], [6.689, 4.437, 22.116], [2.095, 6.789, 22.358], [2.02, 12.099, 24.102], [3.38, 14.165, 23.998], [2.166, 8.498, 24.006], [3.695, 10.464, 23.997], [5.12, 12.352, 23.966], [6.599, 14.133, 23.955], [1.981, 4.863, 24.15], [3.655, 6.458, 24.005], [4.441, 8.434, 23.878], [6.013, 10.238, 24.045], [5.101, 4.589, 24.009], [6.003, 6.702, 23.992], [3.494, 12.83, 25.938], [4.869, 14.72, 25.938], [3.494, 9.05, 25.938], [4.869, 10.94, 25.938], [6.243, 12.83, 25.938], [2.12, 14.72, 25.938], [3.494, 5.269, 25.938], [4.869, 7.16, 25.938], [6.243, 9.05, 25.938], [2.12, 10.94, 25.938], [6.243, 5.269, 25.938], [2.12, 7.16, 25.938], [2.12, 12.83, 27.956], [3.494, 14.72, 27.956], [2.12, 9.05, 27.956], [3.494, 10.94, 27.956], [4.869, 12.83, 27.956], [6.243, 14.72, 27.956], [2.12, 5.27, 27.956], [3.494, 7.16, 27.956], [4.869, 9.05, 27.956], [6.243, 10.94, 27.956], [4.869, 5.27, 27.956], [6.243, 7.16, 27.956]]}, "structure_relaxed_by_DFT": {"cell_angstrom": [[5.498, 0.0, 0.0], [0.0, 11.341, 0.0], [0.0, 0.0, 33.456]], "elements": ["Ca", "Ca", "Ca", "Ca", "O", "O", "O", "O", "O", "O", "O", "O", "Sn", "Sn", "Sn", "Sn", "O", "O", "O", "O", "Ca", "Ca", "Ca", "Ca", "O", "O", "O", "O", "O", "O", "O", "O", "Sn", "Sn", "Sn", "Sn", "O", "O", "O", "O", "Ca", "Ca", "Ca", "Ca", "O", "O", "O", "O", "O", "O", "O", "O", "Sn", "Sn", "Sn", "Sn", "O", "O", "O", "O", "Ca", "Ca", "Ca", "Ca", "O", "O", "O", "O", "O", "O", "O", "O", "Sn", "Sn", "Sn", "Sn", "O", "O", "O", "O", "Fe", "Fe", "Fe", "Fe", "Fe", "Fe", "Fe", "Fe", "Fe", "Fe", "Fe", "Fe", "Fe", "Fe", "Fe", "Fe", "Fe", "Fe", "Fe", "Fe", "Fe", "Fe", "Fe", "Fe", "Fe", "Fe", "Fe", "Fe", "Fe", "Fe", "Fe", "Fe", "Fe", "Fe", "Fe", "Fe", "Fe", "Fe", "Fe", "Fe", "Fe", "Fe", "Fe", "Fe", "Fe", "Fe", "Fe", "Fe"], "positions_angstrom": [[2.699, 11.039, 19.536], [2.762, 5.454, 19.576], [5.561, 8.311, 19.437], [5.377, 2.436, 19.57], [3.307, 8.754, 19.684], [3.172, 3.091, 19.66], [4.956, 6.083, 19.723], [4.979, 0.042, 19.693], [1.673, 6.85, 18.121], [1.59, 1.196, 18.164], [1.16, 9.712, 18.059], [0.988, 3.992, 18.182], [2.786, 8.519, 17.691], [2.663, 2.885, 17.696], [-0.016, 11.355, 17.69], [-0.018, 5.708, 17.747], [3.834, 10.231, 17.245], [3.762, 4.608, 17.337], [4.464, 7.433, 17.26], [4.363, 1.733, 17.35], [2.801, 5.997, 15.711], [2.81, 0.32, 15.704], [5.449, 8.834, 15.673], [5.378, 3.162, 15.748], [2.195, 8.298, 15.729], [2.144, 2.638, 15.739], [0.556, 11.165, 15.728], [0.545, 5.454, 15.763], [4.415, 7.37, 14.189], [4.392, 1.7, 14.219], [3.829, 10.211, 14.187], [3.828, 4.529, 14.217], [-0.01, 0.014, 13.758], [-0.007, 5.671, 13.772], [2.753, 8.507, 13.758], [2.738, 2.843, 13.762], [1.07, 9.637, 13.37], [1.068, 3.968, 13.358], [1.674, 6.794, 13.37], [1.666, 1.136, 13.353], [2.671, 11.034, 11.799], [2.671, 5.364, 11.799], [0.078, 8.199, 11.799], [0.078, 2.528, 11.799], [3.321, 8.724, 11.799], [3.321, 3.053, 11.799], [4.925, 5.888, 11.799], [4.925, 0.218, 11.799], [1.653, 6.813, 10.271], [1.653, 1.143, 10.271], [1.094, 9.648, 10.271], [1.094, 3.978, 10.271], [2.748, 8.496, 9.84], [2.748, 2.826, 9.84], [5.497, 11.331, 9.84], [5.497, 5.661, 9.84], [3.848, 10.178, 9.361], [3.848, 4.507, 9.361], [4.397, 7.342, 9.36], [4.397, 1.672, 9.36], [2.863, 5.959, 7.794], [2.863, 0.289, 7.794], [5.381, 8.794, 7.794], [5.381, 3.124, 7.794], [2.163, 8.29, 7.878], [2.163, 2.62, 7.878], [0.584, 11.125, 7.878], [0.584, 5.455, 7.878], [4.324, 7.276, 6.255], [4.324, 1.606, 6.255], [3.92, 10.112, 6.255], [3.92, 4.441, 6.255], [0.097, 0.029, 5.933], [0.097, 5.699, 5.933], [2.649, 8.534, 5.933], [2.649, 2.864, 5.933], [1.015, 9.614, 5.5], [1.015, 3.944, 5.5], [1.73, 6.779, 5.5], [1.73, 1.109, 5.5], [3.557, 12.396, 22.472], [4.938, 14.303, 22.433], [3.5, 8.641, 21.674], [5.084, 10.744, 21.609], [6.47, 12.567, 22.432], [2.497, 14.253, 21.41], [3.498, 4.816, 22.511], [5.0, 6.495, 21.713], [6.17, 8.631, 22.348], [2.156, 10.499, 22.403], [6.48, 4.685, 22.405], [2.158, 6.765, 22.368], [2.197, 12.386, 24.481], [3.522, 14.321, 24.376], [2.203, 8.652, 24.32], [3.598, 10.542, 24.343], [4.96, 12.452, 24.433], [6.364, 14.321, 24.393], [2.184, 4.919, 24.493], [3.595, 6.758, 24.323], [4.89, 8.648, 24.332], [6.267, 10.524, 24.348], [4.964, 4.852, 24.425], [6.275, 6.781, 24.342], [3.56, 12.427, 26.483], [4.934, 14.317, 26.483], [3.56, 8.647, 26.483], [4.934, 10.537, 26.483], [6.309, 12.427, 26.483], [2.186, 14.317, 26.483], [3.56, 4.866, 26.483], [4.934, 6.757, 26.483], [6.309, 8.647, 26.483], [2.186, 10.537, 26.483], [6.309, 4.866, 26.483], [2.186, 6.757, 26.483], [2.186, 12.427, 28.502], [3.56, 14.317, 28.502], [2.186, 8.647, 28.502], [3.56, 10.537, 28.502], [4.934, 12.427, 28.502], [6.309, 14.317, 28.502], [2.186, 4.867, 28.502], [3.56, 6.757, 28.502], [4.934, 8.647, 28.502], [6.309, 10.537, 28.502], [4.934, 4.867, 28.502], [6.309, 6.757, 28.502]]}, "run_times": ["search of a film's placings with PET-MAD (128 atoms): 185 s on 16 vCPUs (AMD EPYC).", "r²SCAN+rVV10 relaxation of a slab (128 atoms): 1,058 s on 60 vCPUs (Intel Xeon).", "r²SCAN+rVV10 relaxation of a slab, 4 runs (48 to 80 atoms): 104 to 1,692 s each on 16 vCPUs (AMD EPYC, Intel Xeon).", "r²SCAN+rVV10 levels of a slab (128 atoms): 155 s on 60 vCPUs (Intel Xeon)."]}